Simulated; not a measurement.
{"formula": "RbAu2P", "space_group": "Cmcm", "property": "band gap under pressure", "method": {"name": "r²SCAN+rVV10, from cells of slightly less and more volume with the shape and atoms relaxed, at 0 K", "program": "dft", "known_error": "In our tests of r²SCAN on nine mostly stiff crystals without moments, the gap's dE/d ln V was on average 1.0 eV from the measured one and its dE/dP 7 meV per GPa, though a soft crystal's error per GPa can be many times that."}, "notes": ["The slopes leave out spin–orbit coupling, which can change them."], "caution": "Some of these results are doubtful; see the notes after them.", "structure": {"cell": {"a": 4.549, "b": 13.846, "c": 7.173}, "sites": [["Rb", "4c", 0, 0.3597, 0.25], ["Au", "4a", 0, 0, 0], ["Au", "4c", 0, 0.6501, 0.25], ["P", "4c", 0, 0.1101, 0.25]], "relaxed_in": "r²SCAN+rVV10", "starting_structure": "a guess, made by putting other elements into another crystal's structure, and relaxing or resizing it with learned potentials"}, "values": {"gap_slope_with_pressure_meV_per_GPa": -42.2, "gap_slope_with_log_volume_eV": 1.06, "least_direct_gap_slope_with_log_volume_eV": 0.61, "hydrostatic_bulk_modulus_GPa": 25.1}, "ground_state": {"method": "r²SCAN+rVV10", "program": "dft", "energy_above_hull_meV_per_atom": 0, "band_gap_eV": 1.09, "band_gap_with_spin_orbit_eV": 1.09, "magnetic_order": "none"}, "notes_on_the_results": {"notes": ["With 2% less and more volume (steps of 0.02 in ln V), and the shape and atoms relaxed, the pressure changes by +0.53 and −0.48 GPa, which is a bulk modulus of 25.1 GPa. Each 1% of volume changes a by 0.09%, b by 0.28% and c by 0.63%.", "The r²SCAN+rVV10 gap changes by −22 meV when squeezed and by +21 meV when stretched, so dE/d ln V is 1.06 eV and dE/dP is −42.2 meV per GPa.", "The least direct gap changes by −12 meV when squeezed and by +12 meV when stretched, so its dE/d ln V is 0.61 eV and its dE/dP is −24.4 meV per GPa.", "Its elastic constants didn't settle whether the structure is mechanically stable, and these results are for it with its symmetry kept.", "A slope of under 1 eV in the volume is within the method's error, so even its sign is unsure.", "The remaining notes are on the crystal's structure and ground state.", "Learned potentials relaxed some other structures of this formula and put them higher, and DFT didn't calculate them, so one may still be lower.", "At its size, the gap in r²SCAN+rVV10 is typically 20 to 40% too narrow, by our tests, and can be under half the real one."]}, "run_times": {"this_property": ["r²SCAN+rVV10 relaxation in a fixed cell, 8 runs (8 atoms, 162 k-points): from 6 s (1 step) to 17 s (5 steps) on 16 vCPUs (Intel Xeon), summing to 90 s.", "r²SCAN+rVV10 single point with band energies, 3 runs (8 atoms, 48 k-points, bands at 31 k-points): 11 s each on 4 vCPUs (Intel Xeon), summing to 33 s.", "Together these used 26 vCPU-minutes."]}}